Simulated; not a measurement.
{"material": "amorphous Ge₄₄Si₂₁Te₂₃Se₁₂", "nominal_atomic_percent": {"Ge": 44.0, "Se": 12.0, "Si": 21.0, "Te": 23.0}, "how_its_cells_were_made": "A learned potential (a NEP) cooled 6 melts of about 100 atoms (starting temperature 1200 K) at 0.7 K/ps, under 0.3 GPa, and another, PET-MAD, annealed them. VASP, in r²SCAN+rVV10 without spin, then relaxed each glass's atoms and volume at 0 K. The melts were cooled under a load, which was chosen to bring six trial glasses near their measured densities. So fast a quench leaves more disorder than a real glass has, and the composition may really crystallise or unmix.", "cell": "Number 1 of 6. One cell's values scatter about the glass's.", "atoms_in_the_cell": {"Ge": 44, "Se": 12, "Si": 21, "Te": 23}, "structure": {"method": "A learned potential's quench, last relaxed in r²SCAN+rVV10 by our DFT code.", "cubic_cell_side_angstrom": 13.867, "positions_angstrom": {"Ge": [[11.66, 4.26, 9.39], [4.03, 1.02, 10.37], [10.31, 7.76, 12.28], [11.74, 13.28, 5.49], [13.1, 10.12, 3.9], [1.77, 2.88, 8.04], [7.14, 8.95, 0.5], [5.9, 1.22, 0.52], [10.36, 11.26, 13.08], [6.7, 0.42, 7.71], [10.12, 8.04, 7.37], [4.82, 12.56, 10.24], [7.33, 13.26, 13.38], [7.69, 7.12, 2.09], [8.76, 6.65, 5.83], [1.66, 1.12, 9.71], [11.79, 6.85, 8.8], [2.16, 8.57, 4.67], [7.92, 8.32, 4.21], [10.87, 3.13, 4.71], [11.98, 8.55, 10.66], [6.83, 3.21, 1.82], [4.57, 2.12, 12.55], [12.34, 10.85, 0.55], [5.31, 2.22, 8.61], [6.3, 11.75, 3.33], [0.23, 7.09, 3.55], [7.49, 10.14, 10.87], [7.89, 0.88, 5.54], [0.68, 4.49, 3.72], [1.49, 6.54, 10.44], [10.0, 13.39, 2.6], [13.5, 4.05, 7.55], [9.8, 5.84, 1.83], [10.33, 5.48, 4.23], [8.34, 8.63, 9.05], [6.43, 11.36, 0.89], [12.22, 12.16, 2.68], [2.11, 1.3, 1.48], [2.4, 2.85, 13.41], [9.67, 13.41, 0.11], [6.51, 4.44, 9.02], [13.87, 0.22, 2.33], [1.16, 2.94, 11.3]], "Se": [[12.22, 6.66, 5.17], [4.55, 13.32, 3.82], [2.87, 4.05, 9.87], [10.02, 9.5, 3.65], [4.36, 5.93, 3.46], [0.6, 12.86, 9.33], [12.49, 10.94, 6.33], [8.25, 0.04, 9.6], [4.86, 7.39, 9.73], [12.17, 1.11, 11.27], [2.98, 9.04, 6.94], [3.51, 10.62, 10.7]], "Si": [[5.12, 9.75, 6.66], [7.09, 12.52, 11.0], [8.79, 9.49, 12.77], [4.16, 0.06, 1.65], [4.15, 8.23, 3.33], [11.22, 1.31, 13.36], [11.43, 6.39, 0.07], [8.31, 12.75, 4.27], [5.9, 5.51, 1.8], [5.24, 9.17, 11.14], [13.08, 12.85, 11.13], [9.75, 2.04, 6.5], [12.37, 1.88, 1.45], [5.86, 9.59, 4.38], [9.16, 3.53, 1.4], [4.92, 5.83, 13.54], [10.45, 9.92, 5.89], [5.17, 8.14, 13.27], [10.4, 1.94, 2.68], [13.2, 3.2, 5.26], [6.22, 8.17, 8.04]], "Te": [[11.46, 0.76, 7.8], [6.14, 4.16, 12.05], [3.22, 8.72, 0.99], [0.39, 12.23, 13.25], [11.11, 11.31, 10.5], [9.7, 3.24, 12.79], [8.97, 3.86, 8.05], [2.82, 2.98, 3.31], [0.54, 8.99, 11.16], [0.45, 6.67, 7.86], [4.0, 12.04, 0.03], [13.35, 4.97, 11.51], [1.7, 10.98, 3.7], [6.26, 6.14, 6.52], [3.81, 2.5, 6.5], [0.28, 0.75, 4.99], [13.22, 4.25, 1.4], [4.86, 12.33, 7.53], [12.97, 8.32, 0.91], [8.66, 11.54, 6.52], [2.46, 5.44, 0.04], [6.82, 3.05, 4.48], [8.68, 6.52, 10.61]]}}, "density": {"method": "The volume that VASP's r²SCAN+rVV10 gave after the learned potential's quench.", "known_error": "It was about 4% under the measured density in 32 chalcogenide glasses and films.", "g_per_cm3": 4.78}, "thermal_conductivity": {"method": "Calculated by the harmonic theory of Allen and Feldman, in r²SCAN+rVV10 without spin, by our plane-wave PAW DFT code. That relaxed the cell's atoms again at its volume, to 0.003 eV/Å, and found its force constants by perturbation theory, at 300 eV and Γ. They were interpolated to 4×4×4 wavevectors, with the long-ranged forces of the Born charges. A mode's diffusivity sums its couplings to the others by the heat flux, and we gave that sum's delta function a Gaussian's standard deviation of 0.5 meV, which is four spacings of the lower half of the modes. The modes have Bose–Einstein statistics, and the structure is frozen at every temperature. Anharmonicity, the long free paths of sound waves, any electrons' heat and a film's interfaces are left out.", "known_error": "It usually reads low, and it failed its check on changes. For about 35 chalcogenide glasses and films at room temperature, it gave a median of about 0.75 of the measured value, and 0.6 to 1.15 for eight in ten. Most bulk selenides read about 0.7, as did Ge₂Sb₂Te₅, the best-measured film, while one laboratory's films and two Te-rich glasses mostly read high. It followed the changes among bulk Ge–Ga–Se glasses, but among like tellurides it did worse than assuming none. Other temperatures are unchecked, and many such glasses soften or crystallise below 600 K.", "at_300_k_w_per_m_k": 0.207, "along_x_y_and_z_at_300_k_w_per_m_k": [0.189, 0.22, 0.212], "by_temperature_w_per_m_k": {"100 K": 0.181, "150 K": 0.196, "200 K": 0.202, "250 K": 0.205, "300 K": 0.207, "400 K": 0.209, "500 K": 0.21, "600 K": 0.21}}, "dielectric_response": {"method": "Perturbation theory in r²SCAN+rVV10 by our DFT code, on one shifted k-point, with the ions' part from the harmonic modes at Γ. One soft mode can dominate that part in a cell.", "known_error": "These weren't checked against measurements, and defect levels in a quenched cell's gap can inflate them. In 99 chalcogenide cells the electronic constant was a median 6% above that of a method in VASP, and the static one 9%. In this cell, the program warned that the k-points may be too few for this response.", "electronic_dielectric_constant": 16.1, "static_dielectric_constant": 22.6, "mean_born_charges_e": {"Ge": 0.91, "Se": -2.08, "Si": 0.93, "Te": -1.51}}, "run_times": ["r²SCAN+rVV10 relaxation, perturbation theory with a field and Allen–Feldman sums in our DFT code (100 atoms): 903 s on 16 vCPUs (AMD EPYC)."]}